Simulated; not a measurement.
{"formula": "RbCeNbO5", "space_group": "C2/c", "property": "relaxed structure and formation energy", "method": {"name": "r²SCAN", "program": "dft", "known_error": "On oxides and halides in our tests, it missed measured formation enthalpies by 0.07 eV per atom and volumes by 1% on average. Its competing phases and elements may have used any of our builds. Put on one zero, their energies agreed within 0.13 meV per atom in nine of ten, but about one magnetic run in fifty ended in another state."}, "notes": ["A learned potential took the relaxation's first steps, and DFT finished it. No distortion of lower symmetry was looked for, except any that an order of spins or orbitals brings, so the crystal may be unstable against one.", "The hull is built from a list of measured and predicted phases of these elements, in the same method. Most of those were relaxed by a learned potential and then loosely by DFT, which in a few left the potential's cell as it was.", "In our tests the cohesive energies of 22 transition metals missed by 0.4 eV per atom on average, and a compound carries its elements' errors in proportion.", "A label such as O1 counts that element's sites, in the structure's order.", "The formation energy is relative to bcc Rb, fcc Ce, bcc Nb and O₂ molecules.", "Our list of phases has no other structure of this formula, so none was compared.", "The gap in r²SCAN is typically 20 to 30% too narrow, by our tests."], "structure": {"cell": {"a": 7.721, "b": 10.362, "c": 8.085, "beta": 114.25}, "sites": [["Rb", "4e", 0, 0.3302, 0.25], ["Ce", "4a", 0, 0, 0], ["Nb", "4e", 0, 0.6886, 0.25], ["O", "4e", 0, 0.0593, 0.25], ["O", "8f", 0.0902, 0.2078, 0.6147], ["O", "8f", 0.1895, 0.4188, 0.9023]], "relaxed_in": "r²SCAN", "before_relaxation": {"source": "a calculated one from the Alexandria database", "space_group": "C2/c", "cell": {"a": 7.843, "b": 10.441, "c": 8.187, "beta": 114.32}, "sites": [["Rb", "4e", 0, 0.3285, 0.25], ["Ce", "4a", 0, 0, 0], ["Nb", "4e", 0, 0.6877, 0.25], ["O", "4e", 0, 0.0563, 0.25], ["O", "8f", 0.0863, 0.2081, 0.611], ["O", "8f", 0.1915, 0.4207, 0.8986]]}}, "values": {"formation_energy_eV_per_atom": -3.008, "energy_above_hull_meV_per_atom": 91, "cohesive_energy_eV_per_atom": 6.18, "band_gap_eV": 2.29, "gap_is_direct": true, "least_direct_gap_eV": 2.29, "density_g_per_cm3": 4.49, "volume_Å3_per_atom": 18.43, "magnetic_order": "none", "dimensions_of_bonding": 3, "is_polar": false, "nearest_neighbours_Å": {"Nb–O": 1.85, "Ce–O": 2.11, "Rb–O": 2.81}, "neighbours": {"Rb": "7 O at 2.81 to 3.02 Å", "Ce": "6 O (2 at 2.11, 2 at 2.33 and 2 at 2.35 Å) [CeO₆ octahedron, uneven bonds, angles 84 to 96°]", "Nb": "4 O (2 at 1.85 and 2 at 1.86 Å) [NbO₄ tetrahedron]", "O1": "2 Ce at 2.11 Å (146° apart) and 1 Rb at 2.81 Å", "O2": "1 Nb at 1.86 Å, 1 Ce at 2.33 Å and 2 Rb at 2.92 and 3.02 Å", "O3": "1 Nb at 1.85 Å, 1 Ce at 2.35 Å and 1 Rb at 2.99 Å"}, "shortest_distances_of_other_pairs_Å": {"Rb–Nb": 3.71, "Ce–Nb": 3.81, "Rb–Ce": 3.96}, "lowest_mixture_of_other_formulas": [{"formula": "RbNbO3", "space_group": "P-1", "share_of_atoms": 0.625, "formation_energy_eV_per_atom": -2.728, "structure_is_from": "the Materials Project"}, {"formula": "CeO2", "space_group": "Fm-3m", "share_of_atoms": 0.375, "formation_energy_eV_per_atom": -3.718, "structure_is_from": "the Materials Project"}], "energy_above_that_mixture_meV_per_atom": 91}, "notes_on_the_results": {"notes": ["Through its 6 O, Ce shares corners with 2 Ce (Ce–O–Ce 146°) and 4 Nb. Through its 4 O, Nb shares corners with 4 Ce. That count leaves out Rb.", "No moments survive from a start with parallel spins.", "The band gap is direct, at the zone-boundary point k = (0, 1, 0). The conduction bands are as low at Γ, to within 0.01 eV. Here k is in the reciprocal axes of the conventional cell."]}, "run_times": {"relaxation_and_ground_state": ["The learned potential PET-MAD, first guess at the structure, which DFT may not use (16 atoms): 16 s on 4 vCPUs (AMD EPYC).", "r²SCAN single point (16 atoms, 36 k-points, spin-polarised): 26 s on 4 vCPUs (Intel Xeon).", "r²SCAN single point (16 atoms, 144 k-points): 11 s on 16 vCPUs (Intel Xeon).", "r²SCAN relaxation (16 atoms, 36 k-points, 6 steps): 12 s on 16 vCPUs (Intel Xeon).", "r²SCAN single point with band energies, 2 runs (16 atoms, 36 k-points): 11 s (bands at 43 k-points) and 17 s (bands at 88 k-points) on 16 vCPUs (Intel Xeon).", "Together these used 16 vCPU-minutes."]}}